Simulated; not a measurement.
{"formula": "FeRuRh2", "space_group": "P4/mmm", "property": "electric field gradients and quadrupole couplings", "method": {"name": "r²SCAN", "program": "dft", "known_error": "In our tests on 74 crystals, none a known magnet or with a U, 83 quadrupole couplings lay typically 10% from the measured ones, but small ones can be far off, and in four salts with nearly degenerate d orbitals Fe's Mössbauer splittings were mostly 1.6 to 3 times too large."}, "notes": ["The gradients are for atoms at rest. Vzz is the tensor's principal value of largest size. A coupling is the size of eQVzz/h, for the isotope's tabulated quadrupole moment Q (Stone, IAEA, INDC(NDS)-0833, 2021).", "The gradients are those of the magnetic state, whose order, uneven filling of the orbitals or slight distortion can give a site a gradient or an asymmetry that the structure's symmetry forbids. Where it makes a site's atoms differ, the largest is given. An NQR line leaves out the hyperfine field of that order, which would split it.", "The remaining notes are on the crystal's structure and ground state.", "r²SCAN puts the magnetic metals Cr, Fe and Co too low in energy beside many of their compounds, so one that has been made can seem unstable, most of all where that element is among its competing phases.", "r²SCAN can give a metal moments that are too large, or that the real one lacks, and can choose the wrong order."], "caution": "Some of these results are doubtful; see the notes after them.", "structure": {"cell": {"a": 2.697, "c": 7.34}, "sites": [["Fe", "1a", 0, 0, 0], ["Ru", "1b", 0, 0, 0.5], ["Rh", "2h", 0.5, 0.5, 0.2439]], "relaxed_in": "r²SCAN", "starting_structure": "a calculated one from the Alexandria database"}, "values": {"sites": {"Fe": {"Vzz_1e21_V_per_m2": -2.26, "asymmetry": 0.0}, "Ru": {"Vzz_1e21_V_per_m2": -1.75, "asymmetry": 0.0, "Vzz_axis": "along c", "isotope": "101Ru", "quadrupole_coupling_size_MHz": 19.5, "highest_NQR_line_MHz": 5.84}, "Rh": {"Vzz_1e21_V_per_m2": 0.89, "asymmetry": 0.0}}}, "ground_state": {"method": "r²SCAN", "program": "dft", "energy_above_hull_meV_per_atom": 96, "magnetic_order": "antiferromagnetic"}, "notes_on_the_results": {"notes": ["At Ru, a coarser mesh of k-points changes the gradient by 6%.", "By Löwdin's projections, Ru's d orbitals hold 7.19 electrons, and dxy + dx²−y² − (dxz + dyz)/2 − dz² is −0.01, with z along the axis of Vzz. These counts move charge from anions to cations, so they compare only between sites with like neighbours, and to about 0.03 electron. A positive imbalance makes Vzz more positive, but uneven p orbitals, which aren't counted, often outweigh it.", "At Fe and Rh, a coarser mesh of k-points may change the gradient by up to a quarter, or by 0.04 × 10²¹ V/m² where it is small.", "The remaining notes are on the crystal's structure and ground state.", "Against the structure on which the magnetic orders were first compared, the lowest one's relaxation strains the crystal by up to 1.6% and shifts atoms by up to 0.04 Å."]}, "run_times": {"this_property": ["r²SCAN single point with electric field gradients, 2 runs (8 atoms, spin-polarised): 14 s (1,728 k-points) and 31 s (3,888 k-points) on 16 vCPUs (AMD EPYC).", "r²SCAN single point (8 atoms, 800 k-points, spin-polarised): 33 s on 4 vCPUs (AMD EPYC).", "Together these used 14 vCPU-minutes."]}}